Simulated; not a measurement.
{"property": "core-level binding energies and their shifts (XPS)", "surface": "AlN(0001), with three F for every four top Al atoms", "species": "SiMe3(NMe2) ((dimethylamino)trimethylsilane), adsorbed whole. Its N is bonded to 1 Al of the surface; 1 of its C is bonded to 1 Al of the surface. Within the slab 7 Al–F bonds opened and 2 Al–F bonds formed.", "structure_from": "r²SCAN+rVV10 in our DFT code relaxed it, after a search with a learned potential. It's the lowest structure found in which the adsorbate stays whole, and its reactions, which may lead lower, weren't searched for. In that functional it lies at -2.40 eV from the clean slab and the free adsorbate.", "series": ["Core levels after adsorption of SiMe3(NMe2) on F-ended (0001) faces of semiconductors, changing the compound", "Core levels after adsorption of SiMe3(NMe2) on AlN(0001), changing how the surface is ended"], "slab": "The slab was cut from the bulk crystal, with 4 bilayers, and H on three in four of the back's N atoms, which fills its bands. The lowest 2 bilayers and those H are held. The top's arrangement is the lowest in DFT of several that annealing with the learned potential PET-MAD-S proposed. Here its cell has 49 N, 48 Al, 24 H, 9 F, Si and 5 C in all, on 1.00 nm², which makes 1.00 of the added species per nm². The slab is undoped, so the field of the crystal's spontaneous polarisation isn't screened by carriers. Its lowest empty level lies at its back, which narrows its gap and can take an adsorbate's electron. In the pattern that was calculated for this cell, two F in three lean into uneven bridges.", "definition": "A binding energy is the energy that takes one electron out of that atom's core shell, with the other electrons relaxed and the nuclei held, as in the main line of an X-ray photoelectron spectrum (XPS). It counts from the clean face's vacuum level, with the substrate's own lines held where they are on the clean face, as spectra are aligned in practice. A measured spectrum counts from the sample's Fermi level, and so lies several eV lower, so it's the distances between the lines here, the substrate's included, that compare with one. A shift is this line less the other, so that a positive one is a higher binding energy. Its initial-state part is the change in the depth of the shell's Kohn–Sham level without a hole, and its final-state part is the rest, which is negative where the hole is better screened. Satellites, multiplets and vibrations are left out.", "method": "Plane-wave PAW DFT in VASP 6.6.1, in r²SCAN, HSE06 and PBEsol, all on that one structure, with a cutoff of 450 eV, real-space projectors, Gaussian smearing of 0.05 eV, the Γ point, and the Coulomb kernel cut off across the vacuum. The PAW files are N_GW, Al_GW, H, F, Si_GW and C. Each energy is the difference of two self-consistent total energies, with and without the hole (ΔSCF). The hole is spherical and has no spin, and the rest of the core is frozen. The runs have no spin. The electron leaves the slab. Our own classical correction turns the thin slab, with a hole in every cell, into a thick solid with one hole. It treats the hole as a charge in a layered dielectric (after Komsa and Pasquarello, Phys. Rev. Lett. 110, 095505, 2013), whose permittivity is the slab's own answer to a field in r²SCAN. With a hole the bands' fillings are held, with few or no empty bands, so VASP's warnings of too few bands and of their order are expected. The energy is minimised until a step gains under 3 meV, or for at most 16 steps (twice, if those still gain over 30), in PBEsol from the ground state's orbitals, and then in each other functional from the last one's. That aims at the state which grows out of the ground state, though where the hole pulls an empty level down, electrons can drift into it. Charges are Bader's, from critic2, and count the hole's own. They're only a rough guide to a shift, since a hole makes its atom's basin swell, and the border between two atoms of one element moves easily. So a species' gain of Bader electrons overstates what the hole draws from the slab, most of all where its atom is bonded to the surface. A bond here is a distance within about 0.4 Å of the sum of two covalent radii.", "scale": "The calculation gives only differences, so each functional is made to match one measured line of each element, which no shift depends on: Si 2p3/2 at 107.1 eV in SiH4 gas (our estimate from the 107.3 eV that Ozaki et al., 2016 give for Si 2p, which we take for the doublet's centre); N 1s at 405.52 eV in NH3 gas (as given by Jana and Herbert, 2023); C 1s at 290.84 eV in CH4 gas (as given by Wang and Chong, 2025); Al 2p3/2 at 72.7 eV from the Fermi level in aluminium (as given by Preobrajenski et al., 2021), with HSE06 made to match r²SCAN on AlCl3 gas instead; F 1s at 694.31 eV in HF gas (as given by Beach, 1985). ", "known_errors": "Our lab check was on OH, water and small molecules on oxides, half of them on TiO₂. r²SCAN missed 14 measured shifts between two lines of one element in one sample by 0.30 eV on average, or 11% of their mean size (HSE06 by 0.31 eV and PBEsol by 0.29 eV), and by 1.1 at most, and had the right sign in 14 of the 14 of 0.2 eV or more. It missed 4 distances between lines of unlike elements by 0.34 eV on average, or 0.16% (HSE06 by 0.26 eV and PBEsol by 0.53 eV), and by 0.5 at most. That met our own marks. It had no case like this one, with such a species on this sort of substrate, so these values' errors may be larger. The scale of Al is set in a metallic crystal, and carries over to other materials less well. On such scales r²SCAN's binding energies of gases were off from measurements by -0.1 to +0.1 eV for Sn, -1.2 to -0.3 eV for Ti, -1.1 to -0.3 eV for Cr, +0.3 to +0.4 eV for Fe and +0.2 to +0.9 eV for Co (at most 0.3%), and no other element was tested. A distance between such a line and another element's has that error too, and shifts between like compounds should be surer. On the molecules by which we chose the PAW files, r²SCAN's shifts differed on average from those of all-electron PySCF, whose whole core relaxes, by 0.18 eV for Si (7%; 6 molecules; 0.11 eV in the final-state part alone), 0.04 eV for N (1%; 8 molecules; 0.02 eV in the final-state part alone), 0.05 eV for C (1%; 10 molecules; 0.03 eV in the final-state part alone), 0.15 eV for Al (6%; 6 molecules; 0.09 eV in the final-state part alone) and 0.03 eV for F (3%; 8 molecules; 0.01 eV in the final-state part alone). In tests on a few insulators and semiconductors, a line moved by 0.03 eV on average and 0.16 at most with the holes twice as far apart, at the same coverage (21 holes, in PBEsol); by 0.03 eV on average and 0.10 at most with a thicker slab (9 holes, in PBEsol); by 0.01 eV on average and 0.08 at most with a finer k-mesh (15 holes, in PBEsol); by 0.03 eV on average and 0.13 at most with a cutoff of 600 eV and exact projectors (9 holes, in r²SCAN). Between our thin slabs of one compound, the distance of the substrate's own lines from each other varies by up to about 0.4 eV (0.7 in SrTiO₃). No shift of a surface species from a free molecule was checked against measurements, and such a one also has the error of the face's vacuum level. The lines are for this coverage, and include the field of the species in the other cells. In three PBEsol tests outside metals, a quarter of the coverage moved a line by 0.14 to 0.37 eV, or 14 to 27% of the species' change to the vacuum level. A line also depends on its structure: bonds 0.02 Å shorter moved one molecule's Hf 4f by 0.22 eV.", "not_calculated": "The lines of 1 further sort of atom in or beside the species.", "substrate": {"about": "Its own lines are of a hole on one atom near the clean slab's middle, which is only 5 Å under its outermost atoms, moved by their initial-state shifts to the mean of that element's atoms there.", "doubt": "This polar slab has a field of its own, which tilted the inner levels by about 0.38 eV a bilayer in a PBEsol test of one ending. That lowers the top's lines against the substrate's own by roughly 0.55 eV, which isn't taken out, and can be most of a shift.", "binding_energy_eV": {"Al 2p3/2": {"r²SCAN": 80.04, "HSE06": 80.06, "PBEsol": 79.88}, "N 1s": {"r²SCAN": 403.33, "HSE06": 403.48, "PBEsol": 403.47}}, "standard_deviation_of_those_atoms'_levels_in_r²SCAN_eV": {"Al": 0.25, "N": 0.09}, "electronic_permittivity_in_the_slab's_middle_in_r²SCAN": 4.3, "change_of_the_vacuum_level_from_the_clean_face's_in_r²SCAN_eV": -0.4}, "lines": [{"line": "Si 2p3/2", "atom": "Si1", "which_is": "Si in SiMe3(NMe2), bonded to 3 C and N", "atoms_like_it_with_itself": 1, "bond_lengths_ang": {"C": [1.85, 1.86, 1.88], "N": [1.91]}, "height_over_the_clean_face's_outermost_heavy_atom_ang": 1.5, "binding_energy_eV": {"r²SCAN": 106.84, "HSE06": 106.9, "PBEsol": 106.84}, "shifts": [{"from": "free SiMe3(NMe2)'s Si bonded to N and 3 C", "eV": {"r²SCAN": 0.98, "HSE06": 1.02, "PBEsol": 0.98}, "initial-state_part_in_r²SCAN_eV": 2.1, "final-state_part_in_r²SCAN_eV": -1.12}], "in_r²SCAN": {"bader_charge_without_and_with_the_hole_e": [2.8, 1.94], "species'_gain_of_bader_electrons_with_the_hole": 0.14, "correction_for_the_hole's_images_already_included_eV": 3.67}}, {"line": "N 1s", "atom": "N2", "which_is": "N in SiMe3(NMe2), bonded to 2 C and Si, and to Al of the surface", "atoms_like_it_with_itself": 1, "bond_lengths_ang": {"C": [1.51, 1.52], "Si": [1.91], "surface Al": [2.08]}, "height_over_the_clean_face's_outermost_heavy_atom_ang": 0.5, "binding_energy_eV": {"r²SCAN": 405.56, "HSE06": 405.66, "PBEsol": 405.68}, "shifts": [{"from": "the substrate's own line", "eV": {"r²SCAN": 2.23, "HSE06": 2.18, "PBEsol": 2.21}, "initial-state_part_in_r²SCAN_eV": 1.85, "final-state_part_in_r²SCAN_eV": 0.38}, {"from": "free SiMe3(NMe2)'s N bonded to 2 C and Si", "eV": {"r²SCAN": 1.83, "HSE06": 1.9, "PBEsol": 1.8}, "initial-state_part_in_r²SCAN_eV": 3.4, "final-state_part_in_r²SCAN_eV": -1.57}], "in_r²SCAN": {"bader_charge_without_and_with_the_hole_e": [-1.56, -1.35], "species'_gain_of_bader_electrons_with_the_hole": 0.16, "correction_for_the_hole's_images_already_included_eV": 3.51}}, {"line": "C 1s", "atom": "C3", "which_is": "C in SiMe3(NMe2), bonded to 3 H and Si, and to Al of the surface", "atoms_like_it_with_itself": 1, "bond_lengths_ang": {"H": [1.09, 1.1, 1.1], "Si": [1.88], "surface Al": [2.29]}, "height_over_the_clean_face's_outermost_heavy_atom_ang": 0.4, "binding_energy_eV": {"r²SCAN": 290.38, "HSE06": 290.44, "PBEsol": 290.39}, "shifts": [{"from": "free SiMe3(NMe2)'s C bonded to 3 H and Si", "eV": {"r²SCAN": 0.67, "HSE06": 0.72, "PBEsol": 0.62}, "initial-state_part_in_r²SCAN_eV": 2.15, "final-state_part_in_r²SCAN_eV": -1.48}], "in_r²SCAN": {"bader_charge_without_and_with_the_hole_e": [-0.96, -1.55], "species'_gain_of_bader_electrons_with_the_hole": 0.15, "correction_for_the_hole's_images_already_included_eV": 3.46}}, {"line": "C 1s", "atom": "C4", "which_is": "C in SiMe3(NMe2), bonded to 3 H and N", "atoms_like_it_with_itself": 1, "bond_lengths_ang": {"H": [1.08, 1.08, 1.09], "N": [1.52]}, "height_over_the_clean_face's_outermost_heavy_atom_ang": 1.2, "binding_energy_eV": {"r²SCAN": 290.9, "HSE06": 290.95, "PBEsol": 290.89}, "shifts": [{"from": "free SiMe3(NMe2)'s C bonded to 3 H and N", "eV": {"r²SCAN": -0.26, "HSE06": -0.22, "PBEsol": -0.25}, "initial-state_part_in_r²SCAN_eV": 0.96, "final-state_part_in_r²SCAN_eV": -1.22}], "in_r²SCAN": {"bader_charge_without_and_with_the_hole_e": [0.17, -0.83], "species'_gain_of_bader_electrons_with_the_hole": 0.12, "correction_for_the_hole's_images_already_included_eV": 3.57}}, {"line": "C 1s", "atom": "C5", "which_is": "C in SiMe3(NMe2), bonded to 3 H and N", "atoms_like_it_with_itself": 1, "bond_lengths_ang": {"H": [1.09, 1.09, 1.1], "N": [1.51]}, "height_over_the_clean_face's_outermost_heavy_atom_ang": 0.7, "binding_energy_eV": {"r²SCAN": 291.57, "HSE06": 291.63, "PBEsol": 291.52}, "shifts": [{"from": "free SiMe3(NMe2)'s C bonded to 3 H and N", "eV": {"r²SCAN": 0.4, "HSE06": 0.46, "PBEsol": 0.37}, "initial-state_part_in_r²SCAN_eV": 1.83, "final-state_part_in_r²SCAN_eV": -1.43}], "in_r²SCAN": {"bader_charge_without_and_with_the_hole_e": [0.16, -0.85], "species'_gain_of_bader_electrons_with_the_hole": 0.13, "correction_for_the_hole's_images_already_included_eV": 3.51}}, {"line": "C 1s", "atom": "C6", "which_is": "C in SiMe3(NMe2), bonded to 3 H and Si", "atoms_like_it_with_itself": 2, "bond_lengths_ang": {"H": [1.09, 1.09, 1.1], "Si": [1.86]}, "height_over_the_clean_face's_outermost_heavy_atom_ang": 2.7, "binding_energy_eV": {"r²SCAN": 289.67, "HSE06": 289.71, "PBEsol": 289.78}, "shifts": [{"from": "free SiMe3(NMe2)'s C bonded to 3 H and Si", "eV": {"r²SCAN": 0.01, "HSE06": 0.03, "PBEsol": 0.05}, "initial-state_part_in_r²SCAN_eV": 0.93, "final-state_part_in_r²SCAN_eV": -0.92}], "in_r²SCAN": {"bader_charge_without_and_with_the_hole_e": [-0.74, -1.39], "species'_gain_of_bader_electrons_with_the_hole": 0.11, "range_of_the_like_atoms'_initial-state_shifts_from_this_one_eV": [0.0, 0.1], "correction_for_the_hole's_images_already_included_eV": 3.85}}, {"line": "Al 2p3/2", "atom": "Al7", "which_is": "surface Al bonded to 3 N, and to N of the species", "atoms_like_it_with_itself": 1, "bond_lengths_ang": {"N": [1.9, 1.91, 1.92], "species N": [2.08]}, "height_over_the_clean_face's_outermost_heavy_atom_ang": -1.6, "binding_energy_eV": {"r²SCAN": 80.42, "HSE06": 80.45, "PBEsol": 80.23}, "shifts": [{"from": "the substrate's own line", "eV": {"r²SCAN": 0.38, "HSE06": 0.39, "PBEsol": 0.35}, "initial-state_part_in_r²SCAN_eV": 0.34, "final-state_part_in_r²SCAN_eV": 0.04}], "in_r²SCAN": {"bader_charge_without_and_with_the_hole_e": [2.4, 2.59], "correction_for_the_hole's_images_already_included_eV": 3.23}}, {"line": "F 1s", "atom": "F8", "which_is": "surface F bonded to Al", "atoms_like_it_with_itself": 6, "bond_lengths_ang": {"Al": [1.66]}, "height_over_the_clean_face's_outermost_heavy_atom_ang": -0.1, "binding_energy_eV": {"r²SCAN": 690.21, "HSE06": 690.14, "PBEsol": 690.21}, "in_r²SCAN": {"bader_charge_without_and_with_the_hole_e": [-0.85, -0.01], "range_of_the_like_atoms'_initial-state_shifts_from_this_one_eV": [-0.1, 0.52], "correction_for_the_hole's_images_already_included_eV": 3.32}}, {"line": "Al 2p3/2", "atom": "Al9", "which_is": "surface Al bonded to 3 N, and to C of the species", "atoms_like_it_with_itself": 1, "bond_lengths_ang": {"N": [1.85, 1.86, 1.87], "species C": [2.29]}, "height_over_the_clean_face's_outermost_heavy_atom_ang": -1.9, "binding_energy_eV": {"r²SCAN": 80.35, "HSE06": 80.39, "PBEsol": 80.16}, "shifts": [{"from": "the substrate's own line", "eV": {"r²SCAN": 0.31, "HSE06": 0.33, "PBEsol": 0.28}, "initial-state_part_in_r²SCAN_eV": 0.25, "final-state_part_in_r²SCAN_eV": 0.06}], "in_r²SCAN": {"bader_charge_without_and_with_the_hole_e": [2.4, 2.61], "correction_for_the_hole's_images_already_included_eV": 3.19}}, {"line": "Al 2p3/2", "atom": "Al10", "which_is": "surface Al bonded to F and 3 N", "atoms_like_it_with_itself": 3, "bond_lengths_ang": {"F": [1.66], "N": [1.89, 1.9, 1.93]}, "height_over_the_clean_face's_outermost_heavy_atom_ang": -1.7, "binding_energy_eV": {"r²SCAN": 79.59, "HSE06": 79.61, "PBEsol": 79.43}, "shifts": [{"from": "the substrate's own line", "eV": {"r²SCAN": -0.45, "HSE06": -0.45, "PBEsol": -0.45}, "initial-state_part_in_r²SCAN_eV": -0.83, "final-state_part_in_r²SCAN_eV": 0.38}], "in_r²SCAN": {"bader_charge_without_and_with_the_hole_e": [2.43, 2.78], "range_of_the_like_atoms'_initial-state_shifts_from_this_one_eV": [-0.04, 0.2], "correction_for_the_hole's_images_already_included_eV": 3.17}}], "agreement_of_the_functionals": {"shifts_whose_sign_they_agree_on": 9, "shifts_whose_sign_they_disagree_on": 0, "other_shifts_within_0.1_eV_of_zero_in_one_or_more": 1, "their_mean_span": "0.06 eV, or 7% of the shifts' mean size"}, "clean_face's_top_atoms'_binding_energies_in_r²SCAN_eV": ["F bonded to Al, 0.0 Å deep: 690.78", "Al bonded to 3 N and 2 F, 1.7 Å deep: 81.33", "N bonded to 4 Al, 2.5 Å deep: 402.88", "N bonded to 4 Al, 2.2 Å deep: 403.39", "F bonded to 2 Al, 0.5 Å deep: 692.13", "Al bonded to F and 3 N, 1.7 Å deep: 80.08", "Al bonded to F and 3 N, 1.8 Å deep: 80.69"], "structure": {"about": "In Å, with z along the outward normal. The atoms with lines are numbered, and the rest of the species and the slab's nearest atoms follow.", "cell_ang": [[10.752, 0.0, 0.0], [-5.376, 9.311, 0.0], [0.0, 0.0, 25.0]], "atoms": ["Si1 0.00 0.00 0.00", "N2 -0.01 -1.58 -1.07", "C3 -0.24 1.49 -1.12", "C4 -1.10 -2.39 -0.38", "C5 1.26 -2.36 -0.84", "C6 -1.46 0.09 1.15", "Al7 -0.31 -1.56 -3.12", "F8 -3.11 -6.26 -1.66", "Al9 -0.31 1.56 -3.40", "Al10 -3.07 -3.13 -3.27", "H 0.69 1.65 -1.68", "H -1.23 1.34 -1.58", "H -0.36 2.43 -0.56", "H -1.36 1.05 1.66", "H -1.46 -0.69 1.92", "H -2.42 0.09 0.64", "C 1.52 0.06 1.05", "H 1.46 -0.68 1.86", "H 1.52 1.04 1.53", "H 2.47 -0.05 0.53", "H 2.14 -1.80 -1.13", "H 1.17 -3.35 -1.31", "H 1.36 -2.59 0.23", "H -2.05 -1.89 -0.46", "H -0.83 -2.51 0.67", "H -1.16 -3.38 -0.82", "Al -3.00 -6.21 -3.31", "F -3.38 -3.17 -1.65", "N -1.22 3.08 -3.92", "N 1.47 1.55 -3.96", "N -1.19 -0.03 -3.85", "N -3.92 -4.68 -3.94", "N -3.93 -1.55 -3.90", "N -1.22 -3.10 -3.79", "N 1.46 -1.56 -3.86", "F -0.21 -4.90 -1.64", "F 2.26 0.14 -1.70", "F -2.84 -0.10 -1.63", "F -2.93 3.07 -1.61", "F -0.50 4.59 -1.62", "Al 2.38 -3.12 -3.55", "F 4.66 -1.63 -1.64", "Al -3.03 -0.02 -3.29", "Al -0.33 -4.72 -3.29", "Al 2.40 0.03 -3.36", "N 1.48 -4.67 -3.91", "N -1.22 -6.24 -3.93", "Al -1.21 -0.03 -5.76", "Al -1.22 3.09 -5.80", "N -0.33 1.53 -6.40"]}, "run_times": ["the ground state of a slab in VASP, in PBEsol and then r²SCAN and then HSE06, with its answer to a field (136 atoms): 836 s on 16 vCPUs (AMD EPYC).", "a core hole of a slab in VASP, in PBEsol and then r²SCAN and then HSE06, 10 runs (136 atoms): 475 to 609 s each on 16 vCPUs (AMD EPYC, Intel Xeon)."]}